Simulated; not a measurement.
{"formula": "Ag2Te3Se4", "space_group": "C2/c", "property": "relaxed structure and formation energy", "method": {"name": "r²SCAN+rVV10", "program": "dft"}, "notes": ["The values with spin–orbit coupling rest on a further run, with no atom moved. All the others leave it out.", "The hull is built from a list of measured and predicted phases of these elements, in the same method. Most of those were relaxed by a learned potential and then loosely by DFT, which in a few left the potential's cell as it was.", "In our tests the cohesive energies of 22 transition metals missed by 0.4 eV per atom on average, and a compound carries its elements' errors in proportion.", "The states at the Fermi level are averaged over about 0.1 eV.", "A label such as Te1 counts that element's sites, in the structure's order.", "The formation energy is relative to fcc Ag, trigonal Te and trigonal Se.", "Our list of phases has no other structure of this formula, so none was compared."], "structure": {"cell": {"a": 12.766, "b": 11.038, "c": 7.591, "beta": 111.01}, "sites": [["Ag", "8f", 0.2164, 0.1013, 0.3638], ["Te", "4e", 0, 0.3909, 0.25], ["Te", "8f", 0.1324, 0.1221, 0.9648], ["Se", "8f", 0.1042, 0.2481, 0.5111], ["Se", "8f", 0.1683, 0.3897, 0.024]], "relaxed_in": "r²SCAN+rVV10", "before_relaxation": {"source": "a calculated one from the Alexandria database", "space_group": "C2/c", "cell": {"a": 12.821, "b": 11.189, "c": 7.831, "beta": 110.55}, "sites": [["Ag", "8f", 0.2171, 0.1, 0.3617], ["Te", "4e", 0, 0.3895, 0.25], ["Te", "8f", 0.1342, 0.1236, 0.9707], ["Se", "8f", 0.1036, 0.2472, 0.5057], ["Se", "8f", 0.1656, 0.3886, 0.0206]]}}, "values": {"formation_energy_eV_per_atom": 0.029, "energy_above_hull_meV_per_atom": 88, "cohesive_energy_eV_per_atom": 2.71, "band_gap_eV": 0.0, "states_at_fermi_level_per_eV_per_atom": 0.35, "unenhanced_sommerfeld_coefficient_mJ_per_K2_per_mol_of_atoms": 0.83, "density_g_per_cm3": 6.08, "volume_Å3_per_atom": 27.74, "magnetic_order": "none", "formation_energy_with_spin_orbit_eV_per_atom": 0.028, "band_gap_with_spin_orbit_eV": 0.0, "states_at_fermi_level_with_spin_orbit_per_eV_per_atom": 0.34, "dimensions_of_bonding": 3, "is_polar": false, "nearest_neighbours_Å": {"Te–Se": 2.51, "Ag–Se": 2.66}, "neighbours": {"Ag": "3 Se (1 at 2.66, 1 at 2.71 and 1 at 2.73 Å) and 2 Te at 2.84 and 2.90 Å [distorted AgSe₃Te₂ square pyramid]", "Te1": "2 Se at 2.51 Å (102° apart)", "Te2": "2 Se at 2.52 and 3.00 Å and 2 Ag at 2.84 and 2.90 Å", "Se1": "1 Te at 2.51 Å and 2 Ag at 2.66 and 2.71 Å", "Se2": "2 Te at 2.52 and 3.00 Å and 1 Ag at 2.73 Å"}, "shortest_distances_of_other_pairs_Å": {"Ag–Ag": 3.81}, "lowest_mixture_of_other_formulas": [{"formula": "Te2Se", "space_group": "C2", "share_of_atoms": 0.5, "formation_energy_eV_per_atom": -0.019, "structure_is_from": "our own calculations"}, {"formula": "AgSe2", "space_group": "Pa-3", "share_of_atoms": 0.333, "formation_energy_eV_per_atom": -0.088, "structure_is_by_analogy": true}, {"formula": "Ag2Se", "space_group": "P2_12_12_1", "share_of_atoms": 0.167, "formation_energy_eV_per_atom": -0.125, "structure_is_from": "the Materials Project"}], "energy_above_that_mixture_meV_per_atom": 88}, "notes_on_the_results": {"notes": ["DFT reaches this structure both by itself and after a learned potential has taken the relaxation's first steps. No distortion of lower symmetry was looked for, except any that an order of spins or orbitals brings, so the crystal may be unstable against one.", "Through its 3 Se, Ag shares an edge with 1 Ag. That count leaves out Te.", "No lower state came from starting with parallel spins."], "on_the_method": {"known_error": "On compounds with a large volume per atom in our tests, it missed measured formation enthalpies by 0.06 eV per atom and volumes by 1.7% on average. Its competing phases and elements may have used any of our builds. Put on one zero, their energies agreed within 0.13 meV per atom in nine of ten, but about one magnetic run in fifty ended in another state."}}, "run_times": {"relaxation_and_ground_state": ["The learned potential PET-MAD, first guess at the structure, which DFT may not use (18 atoms): 13 s on 4 vCPUs (AMD EPYC).", "r²SCAN+rVV10 single point, 6 runs (18 atoms): from 9 s (18 k-points, spin-polarised) to 19 s (175 k-points) on 16 vCPUs (AMD EPYC), summing to 85 s.", "r²SCAN+rVV10 relaxation, 2 runs (18 atoms): 20 s (36 k-points, 8 steps) and 47 s (75 k-points, 13 steps) on 16 vCPUs (AMD EPYC).", "r²SCAN+rVV10 single point with band energies (18 atoms, 96 k-points, bands at 162 k-points): 55 s on 16 vCPUs (AMD EPYC).", "r²SCAN+rVV10 single point with density of states (18 atoms, 36 k-points, 288-point k-mesh for the density of states): 22 s on 16 vCPUs (AMD EPYC).", "r²SCAN+rVV10+SOC single point with density of states (18 atoms, 36 k-points, 288-point k-mesh for the density of states): 63 s on 16 vCPUs (AMD EPYC).", "Together these used 79 vCPU-minutes."]}}